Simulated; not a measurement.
{"formula": "Ca2P2Se6", "space_group": "P2_1/c", "property": "orbital make-up of the electronic states", "method": {"name": "r²SCAN, with Löwdin's projections of the states", "program": "our DFT code", "known_error": "In our tests on 61 crystals, our DFT code and VASP agreed within 0.05 eV on a centre and 1 point on a share nine times in ten, but another choice of orbitals often changes a share by 10 to 60% of itself, and typically moves a centre by 0.1 eV, or by 0.3 for an early metal's d and 0.7 for a metal's p."}, "notes": ["Our DFT code projects the states on free atoms' orbitals, made orthogonal by Löwdin's method, and our own script averages over energy, so counts and shares are approximate.", "A shell's centre is the mean energy of the middle 80% of its filled states, over all its element's atoms, and its marks are the means around their 10% and 90% points. Its count includes its share of the bonds, so a formally empty shell has one too.", "Energies are from the valence-band top, and states are counted down to −17 eV. A shell may have gaps between its marks, so its centre is a mean and needn't be a level. Weight in a distant band can pull a mark far out, and the centre too.", "The shares of the highest filled and the lowest empty state are means over any states that are degenerate with them. Those within 0.3 eV can differ, since a flatter band nearby can outweigh that state.", "The rest of the states lies in shells that aren't named, such as most elements' outer s, or in no orbital, as between the atoms. Most metals' empty p shells aren't projected on, so their neighbours' counts and shares take in part of that weight.", "The empty d shell of Ca is projected on for the shares, and not for the counts.", "The d shell of Ca is wide enough to take in part of the neighbours' states, so its weight in the filled states can be too high.", "These states are calculated without spin–orbit coupling, which would split Se 4p.", "The remaining notes are on the crystal's structure and ground state.", "The gap in r²SCAN is typically 20 to 30% too narrow, by our tests."], "caution": "The crystal's structure or ground state is in some doubt; see the notes after the results.", "values": {"filled_shells": {"P 3p": {"electrons_per_atom": 3.0, "centre_eV": null, "lower_mark_eV": null, "upper_mark_eV": -2.6}, "Se 4p": {"electrons_per_atom": 4.7, "centre_eV": -1.89, "lower_mark_eV": -5.1, "upper_mark_eV": -0.4}}, "shares_within_0.3_eV_of_the_valence_band_top_percent": {"Se 4p": 91, "Ca 3d": 4, "P 3p": 2, "the rest": 3}, "shares_within_0.3_eV_of_the_conduction_band_bottom_percent": {"Se 4p": 47, "Ca 3d": 12, "P 3p": 9, "the rest": 32}, "shares_of_the_highest_filled_state_percent": {"Se 4p": 92, "Ca 3d": 3, "P 3p": 2, "the rest": 3}, "shares_of_the_lowest_empty_state_percent": {"Se 4p": 49, "Ca 3d": 13, "P 3p": 7, "the rest": 32}}, "structure": {"cell": {"a": 6.897, "b": 7.575, "c": 11.697, "beta": 124.04}, "sites": [["Ca", "4e", 0.2145, 0.1154, 0.2529], ["P", "4e", 0.1289, 0.6064, 0.0636], ["Se", "4e", 0.0947, 0.1898, 0.9352], ["Se", "4e", 0.2737, 0.7011, 0.9493], ["Se", "4e", 0.3877, 0.0127, 0.7631]], "relaxed_in": "r²SCAN", "starting_structure": "a measured one from the Crystallography Open Database"}, "ground_state": {"method": "r²SCAN", "program": "our DFT code", "energy_above_hull_meV_per_atom": 0, "magnetic_order": "none"}, "notes_on_the_results": {"notes": ["Part of P 3p lies far down, among the s bands, which pull its lower mark down to −12.7 eV, and can pull its centre too, which comes out at −6.23 eV, so neither is given as a value.", "The remaining notes are on the crystal's structure and ground state.", "Learned potentials relaxed some other structures of this formula and put them higher, and DFT didn't calculate them, so one may still be lower."]}, "run_times": {"this_property": ["Our DFT code, r²SCAN single point with density of states, 2 runs (20 atoms, 48 k-points, 384-point k-mesh for the density of states): 64 to 67 s each on 16 vCPUs (AMD EPYC).", "Of these, the runs added for the analysis of the shells (methods run: r²SCAN) used 17 vCPU-minutes.", "Of these, the runs added for the analysis of the band edges (methods run: r²SCAN) used 18 vCPU-minutes.", "A calculation may also rest on runs that weren't added for it."]}}